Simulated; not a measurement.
{"formula": "LaNi2Al5", "space_group": "Immm", "property": "shifts of the vibrations at Γ with pressure", "method": {"name": "harmonic modes at Γ, from force constants by perturbation theory in r²SCAN, in cells with 2% less and more volume, with the shape and atoms relaxed", "program": "The DFT code, with our own scripts for the modes and their slopes", "known_error": "In our only test on a metal, Sb, the slope was nearly twice the measured one, while in 14 insulators without moments, half of 62 measured slopes, all under 10 cm⁻¹ per GPa, were met within 0.4."}, "notes": ["A Grüneisen parameter is −d ln ν/d ln V, and a slope is that times the frequency over the bulk modulus, both at zero pressure and 0 K.", "In our tests, two codes' Grüneisen parameters differed by up to 0.15 for lines above 170 cm⁻¹, and mostly by up to 0.4 for those from 90 to 150, and none under 90 was compared. For a line near 90 cm⁻¹ that pressure softens fast, they were −5.9 and −4.4.", "In our tests on 20 non-magnetic metals in r²SCAN, 1.5 times the k-points along each axis changed the highest line's Grüneisen parameter by 3% or less in 18, and by 10 and 14% in the other two.", "The k-points can move a metal's low modes far: in our tests a denser mesh raised one by half in one metal, and made a large imaginary one real in another."], "caution": "Some of these results are doubtful; see the notes after them.", "structure": {"cell": {"a": 4.01, "b": 7.014, "c": 9.668}, "sites": [["La", "2a", 0, 0, 0], ["Ni", "4j", 0.5, 0, 0.2648], ["Al", "2d", 0.5, 0, 0.5], ["Al", "8l", 0, 0.1889, 0.3389]], "relaxed_in": "r²SCAN", "starting_structure": "a calculated one from the Materials Project"}, "values": {"highest_mode_slope_cm-1_per_GPa": 5.0, "highest_mode_gruneisen_parameter": 1.13, "least_gruneisen_parameter_of_modes_from_50_cm-1": 0.77, "modes": [{"frequency_cm-1": 96, "symmetry": "B2u", "allowed_in": "infrared", "gruneisen_parameter": 1.8, "slope_cm-1_per_GPa": 1.7, "kinetic_energy_and_motion": "La 54%, Ni 25%, Al 22%"}, {"frequency_cm-1": 111, "symmetry": "B1u", "allowed_in": "infrared", "gruneisen_parameter": 2.4, "slope_cm-1_per_GPa": 2.7, "kinetic_energy_and_motion": "La 61%, Ni 28%"}, {"frequency_cm-1": 119, "symmetry": "B3u", "allowed_in": "infrared", "gruneisen_parameter": 2.0, "slope_cm-1_per_GPa": 2.4, "kinetic_energy_and_motion": "La 62%, Ni 29%"}, {"frequency_cm-1": 155, "symmetry": "B2u", "allowed_in": "infrared", "gruneisen_parameter": 2.0, "slope_cm-1_per_GPa": 3.1, "kinetic_energy_and_motion": "Al 88%"}, {"frequency_cm-1": 168, "symmetry": "B2g", "allowed_in": "Raman", "gruneisen_parameter": 0.9, "slope_cm-1_per_GPa": 1.5, "kinetic_energy_and_motion": "Ni 91%"}, {"frequency_cm-1": 194, "symmetry": "B3u", "allowed_in": "infrared", "gruneisen_parameter": 2.05, "slope_cm-1_per_GPa": 4.0, "kinetic_energy_and_motion": "Al 75%, Ni 23%"}, {"frequency_cm-1": 198, "symmetry": "B3g", "allowed_in": "Raman", "gruneisen_parameter": 0.77, "slope_cm-1_per_GPa": 1.5, "kinetic_energy_and_motion": "Ni 59%, Al 41%"}, {"frequency_cm-1": 206, "symmetry": "Ag", "allowed_in": "Raman", "gruneisen_parameter": 0.99, "slope_cm-1_per_GPa": 2.0, "kinetic_energy_and_motion": "Ni 96%"}, {"frequency_cm-1": 223, "symmetry": "B2u", "allowed_in": "infrared", "gruneisen_parameter": 1.79, "slope_cm-1_per_GPa": 4.0, "kinetic_energy_and_motion": "Al 88%"}, {"frequency_cm-1": 224, "symmetry": "B3g", "allowed_in": "Raman", "gruneisen_parameter": 1.31, "slope_cm-1_per_GPa": 2.9, "kinetic_energy_and_motion": "Al 76%, Ni 24%"}, {"frequency_cm-1": 235, "symmetry": "Au", "allowed_in": "neither Raman nor infrared", "gruneisen_parameter": 1.49, "slope_cm-1_per_GPa": 3.5, "kinetic_energy_and_motion": "Al 100%"}, {"frequency_cm-1": 236, "symmetry": "B1u", "allowed_in": "infrared", "gruneisen_parameter": 1.13, "slope_cm-1_per_GPa": 2.7, "kinetic_energy_and_motion": "Al 71%, Ni 26%"}, {"frequency_cm-1": 248, "symmetry": "Ag", "allowed_in": "Raman", "gruneisen_parameter": 1.76, "slope_cm-1_per_GPa": 4.3, "kinetic_energy_and_motion": "Al 100%"}, {"frequency_cm-1": 290, "symmetry": "B3u", "allowed_in": "infrared", "gruneisen_parameter": 1.77, "slope_cm-1_per_GPa": 5.1, "kinetic_energy_and_motion": "Al 81%, Ni 18%"}, {"frequency_cm-1": 292, "symmetry": "B1g", "allowed_in": "Raman", "gruneisen_parameter": 1.19, "slope_cm-1_per_GPa": 3.5, "kinetic_energy_and_motion": "Al 100%"}, {"frequency_cm-1": 307, "symmetry": "B2u", "allowed_in": "infrared", "gruneisen_parameter": 1.65, "slope_cm-1_per_GPa": 5.0, "kinetic_energy_and_motion": "Al 68%, Ni 32%"}, {"frequency_cm-1": 313, "symmetry": "B3g", "allowed_in": "Raman", "gruneisen_parameter": 1.45, "slope_cm-1_per_GPa": 4.5, "kinetic_energy_and_motion": "Al 83%, Ni 17%"}, {"frequency_cm-1": 319, "symmetry": "B2g", "allowed_in": "Raman", "gruneisen_parameter": 1.2, "slope_cm-1_per_GPa": 3.8, "kinetic_energy_and_motion": "Al 91%"}, {"frequency_cm-1": 372, "symmetry": "B1u", "allowed_in": "infrared", "gruneisen_parameter": 1.16, "slope_cm-1_per_GPa": 4.3, "kinetic_energy_and_motion": "Al 95%"}, {"frequency_cm-1": 381, "symmetry": "Ag", "allowed_in": "Raman", "gruneisen_parameter": 1.28, "slope_cm-1_per_GPa": 4.8, "kinetic_energy_and_motion": "Al 96%"}, {"frequency_cm-1": 443, "symmetry": "B1u", "allowed_in": "infrared", "gruneisen_parameter": 1.13, "slope_cm-1_per_GPa": 5.0, "kinetic_energy_and_motion": "Al 88%"}], "bulk_modulus_GPa": 101, "percent_change_of_axes_for_1_percent_of_volume": {"a": 0.34, "b": 0.23, "c": 0.43}}, "ground_state": {"method": "r²SCAN", "program": "dft", "energy_above_hull_meV_per_atom": 0, "magnetic_order": "none"}, "notes_on_the_results": {"notes": ["If it's really a metal, free electrons largely hide the infrared lines.", "A separate calculation of its harmonic spectrum, by frozen waves, found no imaginary mode at its own wavevectors."]}, "run_times": {"this_property": ["r²SCAN relaxation in a fixed cell, 6 runs (8 atoms, 720 k-points): from 7 s (3 steps) to 16 s (4 steps) on 16 vCPUs (AMD EPYC), summing to 68 s.", "r²SCAN DFPT Γ-point phonons with their ground state, 3 runs (8 atoms, 720 k-points): 6.4 to 7.9 min each on 16 vCPUs (AMD EPYC), summing to 22 min.", "Together these used 6.1 vCPU-hours."]}}